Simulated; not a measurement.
{"formula": "SrCa3Hf4O12", "space_group": "Pm", "property": "point defect", "of": {"defect": "La on Ca's site", "site": ["Ca", "1a", 0.4754, 0, 0.5063]}, "method": {"name": "DD-RSH-CAM supercell at one k-point, with the atoms held where r²SCAN left them after a search in PBEsol, and corrected for its size", "program": "VASP 6.6.1, with our DFT code for the band gap and the permittivities, and pydefect 0.10.1 for the correction", "known_error": "Seventeen donors' levels were 0.19 eV from measured ones on average, but the six deeper than 0.1 eV were 0.4 off and the worst 1.7."}, "notes": ["Where La has a partly filled d or f shell, its levels are less sure, since its structures and spins come from semilocal functionals, and a hybrid too can misplace such a shell.", "This La has its usual valence at a charge of +1, so at −1 the last electrons may be trapped on the host's atoms beside it. Only the nearest neighbours are listed, so longer bonds may be left out.", "The remaining notes are on the crystal's structure and ground state.", "The gap in r²SCAN is typically 20 to 30% too narrow, by our tests."], "caution": "Some of these results are doubtful; see the notes after them.", "structure": {"cell": {"a": 5.61, "b": 8.022, "c": 5.752, "beta": 89.91}, "sites": [["Sr", "1a", -0.0015, 0, -0.0039], ["Ca", "1a", 0.4754, 0, 0.5063], ["Ca", "1b", 0.4986, 0.5, 0.415], ["Ca", "1b", 0.9782, 0.5, 0.9064], ["Hf", "2c", 0.4884, 0.2531, 0.9591], ["Hf", "2c", 0.9896, 0.2522, 0.4565], ["O", "1a", 0.5664, 0, 0.9201], ["O", "1a", 0.8894, 0, 0.4405], ["O", "1b", 0.0891, 0.5, 0.4894], ["O", "1b", 0.3858, 0.5, 1.0015], ["O", "2c", 0.1965, 0.2093, 0.7491], ["O", "2c", 0.2914, 0.1982, 0.2582], ["O", "2c", 0.6947, 0.3063, 0.6648], ["O", "2c", 0.7904, 0.3024, 0.1591]], "relaxed_in": "r²SCAN", "starting_structure": "a calculated one from the Materials Project"}, "values": {"host_band_gap_eV": 7.51, "stable_charges": null, "transition_levels": [{"charges": "+1/-1", "above_valence_band_eV": null, "below_conduction_band_eV": null}]}, "ground_state": {"method": "r²SCAN", "program": "our DFT code", "energy_above_hull_meV_per_atom": 8, "magnetic_order": "none"}, "notes_on_the_results": {"notes": ["Charges from +1 to −1 were calculated, in a supercell of 80 atoms whose images lie 11.2 Å apart. There, at one mean-value k-point, away from Γ, VASP relaxed 13 defect structures with PBEsol, and then, with r²SCAN, the best at each charge that the defect held. A relaxation stops, often at its first step in the second functional, once it is predicted to gain under 4 meV more in the first or 8 meV in the second, and that gain is counted. One that runs out of steps may have up to 50 meV left. The size correction (after Kumagai and Oba) uses a static permittivity of 24 to 37 by axis. Of three sites it is on the one that is lowest at a charge of +1, by 0.01 and 0.02 eV in PBEsol. Its other charges were started only there, and on another site its levels may differ.", "VASP then ran DD-RSH-CAM on four of the defect's structures and on the perfect cell, with the atoms held. Those are the states that were stable in r²SCAN or might become so, with any other spin that lay lowest in PBEsol but that neither of the two could hold, and the hybrid hasn't tested any other charge. The valence-band top is the perfect cell's highest level, moved by r²SCAN's step from its k-point to the true top, and the gap of 7.5 eV is DD-RSH-CAM's by our DFT code. These values leave out spin–orbit coupling, which narrows the ground state's gap by 0.08 eV. DD-RSH-CAM's share of exact exchange falls from 100% at short range to 24% at long range, which is the inverse of the crystal's electronic permittivity, and is half way between at 0.3 Å. Where a band edge is made of d levels whose shell isn't full, DD-RSH-CAM's gap can be far too wide: by 1 to 3 eV in the monoxides from MnO to NiO (Liu et al., 2020, J. Phys.: Condens. Matter 32, 015502). In our tests it is 0.7 eV too wide in TiO₂, whose shell is empty, and in LiCoO₂, whose cobalt has no moment, it is 6.5 eV where HSE06 gives 4.2.", "The study in r²SCAN has these doubts. At a charge of 0 the electron settles on La, whose empty 4f levels r²SCAN puts too low, so that charge's energy and levels aren't settled. The hybrid ran only on its structures, so a level beside a charge of 0 isn't settled here either.", "As the Fermi level rises through the gap, the defect's charge seems to go from +1 to −1. (+1/−1) isn't settled: at a charge of 0, the study in r²SCAN, with self-interaction taken out, traps its electron, and the hybrid binds it less than that study does, and by under 0.6 eV if at all, on a structure from that study. Whatever that state's energy, the charges +1 and −1 cross 7.15 eV above the valence-band top and 0.36 eV below the conduction-band bottom, so the donor level is at least that deep. The charge of −1 may not be stable at all, since the state at a charge of 0 may lie lower.", "Counting from the valence-band top, the study from r²SCAN's energies, in HSE06's gap of 6.1 eV, has (+1/0) at 5.53 eV. That puts (+1/0) 0.54 eV below HSE06's conduction-band bottom. That study's energy at a charge of 0 isn't plain r²SCAN's, whose self-interaction tends to spread a carrier. The trapped electron's energy is taken from its orbital, as calculated in the same structure without that carrier. Not all of that study's levels are settled.", "At a charge of +1, it has 8 O at 2.40 to 2.83 Å, where Ca had 8 O at 2.35 to 2.90 Å. At a charge of −1, it has 7 O at 2.44 to 2.96 Å, where Ca had 8 O at 2.35 to 2.90 Å (of which 1 O is now 2.99 Å away), and lies 0.3 Å off the site.", "With self-interaction taken out, the study in r²SCAN traps an electron 0.54 eV from the conduction-band bottom, at a charge of 0. Methods can differ by half an eV or more on such a carrier, even on one structure.", "These further numbers aren't settled. A state at a charge of 0 isn't counted, since a carrier is bound less than in r²SCAN with its self-interaction taken out. If it is counted, then by DD-RSH-CAM's own states, at +1, 0 and −1, the metastable (+1/0) lies 0.20 eV below the conduction-band bottom. At a charge of 0 another structure lies 0.06 eV lower, but there a carrier has a wide orbital, which in so small a cell gains too much by exchange with itself.", "No starting structure put a second electron into the first one's distortion, so a state with two may lie lower than any here, which would deepen its level or add one."]}, "run_times": {"this_property": ["Our DFT code, r²SCAN DFPT permittivity and Born charges with their ground state (20 atoms, 36 k-points, further k-points of its own for the field's response): 36 s on 16 vCPUs (Intel Xeon).", "Our DFT code, RPA@r²SCAN dielectric matrix at one q-point with its ground state (20 atoms, 2 k-points, 1,080 empty bands, 150 eV screening cutoff): 28 s on 16 vCPUs (Intel Xeon).", "Our DFT code, DD-RSH-CAM single point (20 atoms, 24 k-points): 2.3 min on 16 vCPUs (Intel Xeon).", "Our DFT code, DD-RSH-CAM's screened stand-in single point with band energies (20 atoms, 24 k-points, bands at 1 k-point): 1.7 min on 16 vCPUs (Intel Xeon).", "Our DFT code, r²SCAN single point (20 atoms, 36 k-points): 23 s on 4 vCPUs (Intel Xeon).", "Our DFT code, HSE06 single point with band energies (20 atoms, 24 k-points, bands at 1 k-point): 90 s on 16 vCPUs (Intel Xeon).", "Our DFT code, r²SCAN single point with band energies (20 atoms, 84 k-points, bands at 4 k-points): 39 s on 4 vCPUs (Intel Xeon).", "Our DFT code, r²SCAN DFPT Γ-point phonons, permittivity and Born charges with their ground state (20 atoms, 36 k-points, further k-points of its own for the field's response): 93 s on 16 vCPUs (AMD EPYC).", "pydefect, finite-size charge corrections, 20 runs: 1 to 3 s each on 4 vCPUs (AMD EPYC), summing to 42 s.", "Its runs, timed or not, include those on the perfect crystal, and the semilocal search for the defect's structures."]}}